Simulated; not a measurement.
{"formula": "C8H4O4Sn", "space_group": "C2", "property": "electronic permittivity and Born charges", "method": {"name": "HSE06 perturbation theory, with the ions held, on the structure from r²SCAN+rVV10", "program": "dft", "known_error": "In our tests of HSE06 on 19 crystals without moments, the electronic permittivity was typically 2% from the measured one, and at worst 35% too low, but no tested crystal was molecular or hydrogen-bonded."}, "notes": ["The indices and the reflectance, at normal incidence, hold well below the gap and above the vibrations, and the polarisability is by Clausius and Mossotti's relation. A single permittivity is a mean over directions, and the single index and the reflectance follow from the mean electronic permittivity. The principal indices are listed lowest first, and the birefringence is their spread.", "Tensors have x along a and y in the plane of a and b, and a Born tensor is that of the atom at its site's listed position, with a row for each direction of the field. An element's sites are numbered in the structure's order.", "The structure's stability wasn't tested in HSE06.", "The values leave out spin–orbit coupling.", "The remaining notes are on the crystal's structure and ground state.", "The gap in r²SCAN+rVV10 is typically 20 to 30% too narrow, by our tests."], "values": {"electronic_permittivity": 3.25, "refractive_index": 1.8, "principal_refractive_indices": [1.72, 1.738, 1.94], "birefringence": 0.221, "reflectance_below_the_gap": 0.082, "electronic_polarisability_Å3_per_formula_unit": 19.2, "electronic_permittivity_tensor": [[3.7, 0, 0.21], [0, 2.96, 0], [0.21, 0, 3.09]], "born_charges_e": [{"site": "Sn", "mean": 2.98, "tensor": [[3.38, -0.05, 0.16], [-0.4, 2.95, 0.04], [0.05, 0.2, 2.61]]}, {"site": "H1", "mean": 0.14, "tensor": [[0.03, -0.05, -0.02], [-0.03, 0.16, 0.11], [0.02, 0.09, 0.22]]}, {"site": "H2", "mean": 0.09, "tensor": [[0.13, 0.03, 0.01], [0.04, 0.04, -0.11], [0.03, -0.17, 0.1]]}, {"site": "H3", "mean": 0.16, "tensor": [[0.09, 0.07, -0.01], [0.07, 0.18, -0.06], [-0.03, -0.04, 0.21]]}, {"site": "H4", "mean": 0.11, "tensor": [[-0.01, -0.02, -0.01], [-0.04, 0.14, -0.04], [-0.1, -0.04, 0.2]]}, {"site": "C1", "mean": 1.99, "tensor": [[2.9, -0.11, 0.03], [-0.05, 1.63, 0.87], [0.08, 1.01, 1.44]]}, {"site": "C2", "mean": -0.17, "tensor": [[-0.06, 0.21, -0.08], [0.13, -0.16, 0.04], [-0.16, 0.1, -0.3]]}, {"site": "C3", "mean": -0.4, "tensor": [[-0.11, 0.08, 0.06], [0.09, -0.5, -0.41], [0.14, -0.42, -0.57]]}, {"site": "C4", "mean": -0.03, "tensor": [[-0.12, -0.09, 0.05], [0.2, -0.01, -0.07], [-0.3, -0.14, 0.03]]}, {"site": "C5", "mean": 0.02, "tensor": [[0.07, -0.05, 0], [0.02, 0.04, 0.12], [0.11, 0.17, -0.06]]}, {"site": "C6", "mean": -0.1, "tensor": [[-0.13, -0.14, -0.12], [0.07, -0.06, 0.14], [0.07, 0.11, -0.1]]}, {"site": "C7", "mean": 1.74, "tensor": [[1.99, -0.62, 0.24], [-0.39, 1.32, 0.98], [0.46, 0.44, 1.9]]}, {"site": "C8", "mean": -0.13, "tensor": [[-0.05, 0.2, 0.12], [0.09, -0.19, 0.01], [0.14, 0.09, -0.16]]}, {"site": "O1", "mean": -1.52, "tensor": [[-1.45, 0.4, -0.46], [0.41, -1.65, 0.9], [-0.43, 1.03, -1.47]]}, {"site": "O2", "mean": -1.64, "tensor": [[-2.37, 1.1, 0.72], [0.78, -1.65, -0.42], [0.59, -0.67, -0.91]]}, {"site": "O3", "mean": -1.49, "tensor": [[-1.95, 0.83, -0.41], [0.55, -1.06, -0.53], [-0.21, -0.2, -1.47]]}, {"site": "O4", "mean": -1.73, "tensor": [[-2.32, 1.1, -0.28], [0.44, -1.18, -0.8], [-0.45, -0.19, -1.68]]}]}, "structure": {"cell": {"a": 14.114, "b": 4.783, "c": 12.671, "beta": 118.56}, "sites": [["Sn", "4c", 0.1362, -0.0147, 0.045], ["H", "4c", 0.0849, 0.0389, 0.6417], ["H", "4c", 0.0999, 0.2273, 0.473], ["H", "4c", 0.2079, 0.6442, 0.296], ["H", "4c", 0.247, 0.0349, 0.4395], ["C", "4c", 0.0199, 0.3993, 0.1557], ["C", "4c", 0.02, 0.9506, 0.6536], ["C", "4c", 0.0401, 0.6277, 0.244], ["C", "4c", 0.0428, 0.739, 0.7377], ["C", "4c", 0.0839, 0.057, 0.4101], ["C", "4c", 0.1445, 0.7332, 0.3102], ["C", "4c", 0.1572, 0.6424, 0.8043], ["C", "4c", 0.1663, 0.9492, 0.3916], ["O", "4c", 0.0736, 0.2927, 0.8946], ["O", "4c", 0.0969, 0.3326, 0.1366], ["O", "4c", 0.1935, 0.4832, 0.7549], ["O", "4c", 0.2189, 0.742, 0.9101]], "relaxed_in": "r²SCAN+rVV10", "starting_structure": "a measured one from the Crystallography Open Database"}, "ground_state": {"method": "r²SCAN+rVV10", "program": "dft", "energy_above_hull_meV_per_atom": 233, "magnetic_order": "none"}, "notes_on_the_results": {"notes": ["Light that passes straight through the layers has indices of 1.720 and 1.919, which differ by 0.199."]}, "run_times": {"this_property": ["HSE06 single point (34 atoms, 24 k-points): 43 s on 16 vCPUs (Intel Xeon).", "HSE06 DFPT permittivity and Born charges with their ground state (34 atoms, 24 k-points, further k-points of its own for the field's response): 4.7 min on 32 vCPUs (Intel Xeon).", "Together these used 2.7 vCPU-hours."]}}